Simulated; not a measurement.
{"formula": "ZnTa2O6", "space_group": "P4_2/mnm", "property": "point defect", "of": {"defect": "O vacancy", "site": ["O", "4f", 0.3109, 0.3109, 0]}, "method": {"name": "HSE06 supercell at one k-point, with the atoms held where r²SCAN left them after a search in PBEsol, and corrected for its size", "program": "VASP 6.6.1, with our DFT code for the band gap and the permittivities, and pydefect 0.10.1 for the correction", "known_error": "Seven anion vacancies' levels were 0.5 eV from measured ones on average."}, "notes": ["Only the nearest neighbours are listed, so longer bonds may be left out.", "In such a compound of Ta, HSE06's gap may be too wide as well as too narrow, and the levels' depths err with it.", "The remaining notes are on the crystal's structure and ground state.", "In a wide-gap oxide of Ti, V, Nb, Ta, Mo or W, the gap in r²SCAN is typically 0 to 15% below the measured edge of absorption, by our tests."], "caution": "Some of these results are doubtful; see the notes after them.", "values": {"host_band_gap_eV": 4.47, "stable_charges": [2, 0], "further_charges_may_be_stable": true, "transition_levels": [{"charges": "+2/0", "above_valence_band_eV": 3.44, "below_conduction_band_eV": 1.03}]}, "structure": {"cell": {"a": 4.739, "c": 9.188}, "sites": [["Zn", "2a", 0, 0, 0], ["Ta", "4e", 0, 0, 0.332], ["O", "4f", 0.3109, 0.3109, 0], ["O", "8j", 0.2957, 0.2957, 0.323]], "relaxed_in": "r²SCAN", "starting_structure": "a calculated one from the Materials Cloud three-dimensional crystals database, as copied in the data set Massive Atomic Diversity"}, "ground_state": {"method": "r²SCAN", "program": "our DFT code", "energy_above_hull_meV_per_atom": 7, "magnetic_order": "none"}, "notes_on_the_results": {"notes": ["Charges from +2 to 0 were calculated, in a supercell of 72 atoms whose images lie 9.5 Å apart. There, at one mean-value k-point, away from Γ, VASP relaxed eight defect structures with PBEsol, and then, with r²SCAN, the best at each charge that the defect held. A relaxation stops, often at its first step in the second functional, once it is predicted to gain under 4 meV more in the first or 8 meV in the second, and that gain is counted. One that runs out of steps may have up to 50 meV left. The size correction (after Kumagai and Oba) uses a static permittivity of 38 to 40 by axis. Of two sites it is on the one that is lowest at a charge of +2, by 0.00 eV in PBEsol. Its other charges were started only there, and on another site its levels may differ.", "VASP then ran HSE06 on four of the defect's structures and on the perfect cell, with the atoms held. Those are the states that were stable in r²SCAN or might become so, and the hybrid hasn't tested any other charge. The valence-band top is the perfect cell's highest level, moved by r²SCAN's step from its k-point to the true top, and the gap of 4.5 eV is HSE06's by our DFT code. These values leave out spin–orbit coupling, which narrows the ground state's gap by 0.02 eV.", "As the Fermi level rises through the gap, the defect's charge goes from +2 to 0. (+2/0) lies 3.44 eV above the valence-band top and 1.03 eV below the conduction-band bottom. It takes more than one electron at once (negative U), and there the charge +1 lies 0.43 eV higher. No negative state was found to be stable in the gap.", "Counting from the valence-band top, the study from r²SCAN's energies, in the same gap, has (+2/0) at 3.35 eV.", "At a charge of +2, its 2 nearest Ta (at first 2.00 Å away) move about 0.3 Å outwards, and its nearest Zn (at first 2.08 Å away) moves about 0.15 Å outwards. At a charge of 0, one Zn atom nearby moves 1.0 Å towards the site, and then has 4 O at 2.30 to 2.43 Å.", "No run was made at a negative charge, since the search stops where PBEsol shows no level of the defect's own for more electrons, so such a state isn't ruled out.", "The remaining notes are on the crystal's structure and ground state.", "The crystal lies 7 meV per atom above another structure of this formula, a measured one (COD 2002311) in space group Pbcn."]}, "run_times": {"this_property": ["Our DFT code, r²SCAN single point (18 atoms, 75 k-points): 10 s on 4 vCPUs (AMD EPYC).", "Our DFT code, HSE06 single point with band energies (18 atoms, 32 k-points, bands at 1 k-point): 25 s on 16 vCPUs (AMD EPYC).", "Our DFT code, r²SCAN single point with band energies (18 atoms, 108 k-points, bands at 4 k-points): 9 s on 4 vCPUs (AMD EPYC).", "Our DFT code, r²SCAN DFPT Γ-point phonons, permittivity and Born charges with their ground state (18 atoms, 75 k-points, further k-points of its own for the field's response): 22 s on 16 vCPUs (AMD EPYC).", "pydefect, finite-size charge corrections, 14 runs: 2 to 3 s each on 4 vCPUs (AMD EPYC), summing to 34 s.", "Its runs, timed or not, include those on the perfect crystal, and the semilocal search for the defect's structures."]}}